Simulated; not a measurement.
{"formula": "Ca2Al2O5", "space_group": "Fmmm", "property": "point defect", "of": {"defect": "Al vacancy", "site": ["Al", "8g", 0.3232, 0, 0]}, "method": {"name": "HSE06 supercell at one k-point, with the atoms held where r²SCAN left them after a search in PBEsol, and corrected for its size", "program": "VASP 6.6.1, with our DFT code for the band gap and the permittivities, and pydefect 0.10.1 for the correction", "known_error": "This sort of defect wasn't checked systematically, but donors' levels deeper than 0.1 eV were 0.3 eV from measured ones on average, and anion vacancies' 0.5 eV; it binds localised holes less deeply than our study in r²SCAN, by up to 2 eV in the widest gaps."}, "notes": ["The remaining notes are on the crystal's structure and ground state.", "The crystal lies 28 meV per atom above another structure of this formula, a measured one (COD 9002389) in space group Ima2.", "The gap in r²SCAN is typically 20 to 30% too narrow, by our tests."], "caution": "Some of these results are doubtful; see the notes after them.", "structure": {"cell": {"a": 7.439, "b": 7.616, "c": 14.447}, "sites": [["Ca", "16m", 0, 0.227, 0.1437], ["Al", "8d", 0.25, 0, 0.25], ["Al", "8g", 0.3232, 0, 0], ["O", "8f", 0.25, 0.25, 0.25], ["O", "8h", 0, 0.3356, 0], ["O", "8i", 0, 0, 0.2619], ["O", "16n", 0.2185, 0, 0.1082]], "relaxed_in": "r²SCAN", "starting_structure": "a calculated one from the Alexandria database"}, "values": {"stable_charges": null, "transition_levels": null}, "ground_state": {"method": "r²SCAN", "program": "our DFT code", "energy_above_hull_meV_per_atom": 28, "magnetic_order": "none"}, "notes_on_the_results": {"notes": ["Charges from +1 to −3 were calculated, in a supercell of 90 atoms whose images lie 11.0 Å apart. There, at one mean-value k-point, away from Γ, VASP relaxed 32 defect structures with PBEsol, and then, with r²SCAN, the best at each charge that the defect held. A relaxation stops, often at its first step in the second functional, once it is predicted to gain under 4 meV more in the first or 8 meV in the second, and that gain is counted. One that runs out of steps may have up to 50 meV left. The size correction (after Kumagai and Oba) uses a static permittivity of 9.8 to 11.7 by axis. Of two sites it is on the one that is lowest at a charge of −3, by 1.42 eV in PBEsol. Its other charges were started only there, and on another site its levels may differ.", "VASP then ran HSE06 on five of the defect's structures and on the perfect cell, with the atoms held. Those are the states that were stable in r²SCAN or might become so, and the hybrid hasn't tested any other charge. The valence-band top is the perfect cell's highest level, moved by r²SCAN's step from its k-point to the true top, and the gap of 5.2 eV is HSE06's by our DFT code.", "Its levels in HSE06 aren't settled, since not every run finished soundly.", "Counting from the valence-band top, the study from r²SCAN's energies, in the same gap, has (+1/0) at 0.79 eV; (0/−2) unsettled at 1.46 eV; (−2/−3) at 2.02 eV. That study's energy at a charge of −2 isn't plain r²SCAN's, whose self-interaction tends to spread a carrier. The trapped hole's energy is taken from its orbital, as calculated in the same structure without that carrier. Not all of that study's levels are settled.", "These further numbers aren't settled. By HSE06's own states, at +1, 0, −2 and −3, (+1/0) lies 0.72 eV above the valence-band top, the metastable (−2/−3) lies 1.48 eV above the valence-band top and (0/−3) lies 1.72 eV above the valence-band top."]}, "run_times": {"this_property": ["Our DFT code, r²SCAN single point (18 atoms, 45 k-points): 8 s on 4 vCPUs (AMD EPYC).", "Our DFT code, HSE06 single point (18 atoms, 32 k-points): 25 s on 16 vCPUs (AMD EPYC).", "Our DFT code, r²SCAN single point with band energies (18 atoms, 96 k-points, bands at 4 k-points): 15 s on 4 vCPUs (AMD EPYC).", "Our DFT code, r²SCAN DFPT Γ-point phonons, permittivity and Born charges with their ground state (18 atoms, 45 k-points, further k-points of its own for the field's response): 24 s on 16 vCPUs (AMD EPYC).", "pydefect, finite-size charge corrections, 43 runs: 2 to 4 s each on 4 vCPUs, summing to 95 s.", "Its runs, timed or not, include those on the perfect crystal, and the semilocal search for the defect's structures."]}}